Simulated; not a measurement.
{"formula": "Y2ScAlS6", "space_group": "R3", "property": "spin–orbit splittings at the band edges", "method": {"name": "r²SCAN with spin–orbit coupling", "program": "dft", "known_error": "In our tests on 11 semiconductors with no atom heavier than tellurium, r²SCAN's split-off energies were typically 5% under the measured ones (in Carrier and Wei, arXiv:cond-mat/0403409), while its gaps are usually too narrow, and its spin splittings have had only one test against measurement (Sakano et al., arXiv:1205.3005)."}, "notes": ["The bands, and so the gap, were made self-consistent with spin–orbit coupling, with no atom moved.", "Coordinates of k are in the reciprocal axes of the conventional cell.", "The remaining notes are on the crystal's structure and ground state.", "The gap in r²SCAN is typically 20 to 30% too narrow, by our tests."], "structure": {"cell": {"a": 6.606, "c": 17.335}, "sites": [["Y", "3a", 0, 0, 0], ["Y", "3a", 0, 0, 0.5003], ["Sc", "3a", 0, 0, 0.205], ["Al", "3a", 0, 0, 0.7044], ["S", "9b", 0.0498, 0.3355, 0.7756], ["S", "9b", 0.0605, 0.705, 0.2804]], "relaxed_in": "r²SCAN", "starting_structure": "a calculated one from the Alexandria database"}, "values": {"r²SCAN_gap_without_the_coupling_eV": 2.27, "r²SCAN_gap_with_the_coupling_eV": 2.26, "valence_top_at": "Γ", "conduction_bottom_at": "zone-boundary point k = (0, 0.5, 1)", "valence_split_off_energy_eV": 0.1, "valence_spin_splitting_meV": 0, "valence_spin_splitting_coefficient_α_eV_Å": "under 0.05", "conduction_spin_splitting_meV": 0, "conduction_spin_splitting_coefficient_α_eV_Å": "under 0.05"}, "ground_state": {"method": "r²SCAN", "program": "dft", "energy_above_hull_meV_per_atom": 87, "magnetic_order": "none"}, "notes_on_the_results": {"notes": ["Without the coupling, the valence edge at Γ has three levels within 170 meV. With it, the second pair of levels there lies 146 meV lower than the first, and the third 224 meV lower. That fits one threefold level which the crystal field has split, with a split-off energy of 101 meV, though the levels' orbitals weren't examined.", "Without the coupling, the conduction edge isn't a threefold level that lies clear of the other bands, so it gets no split-off energy.", "Spins at the valence edge: the band's two branches lie within 1 meV of each other. Near Γ they have no splitting that is linear in k, or one with a coefficient under 0.05 eV Å. The fit gives about 0.034, which is too small to be resolved here.", "Spins at the conduction edge: the band's two branches lie within 1 meV of each other. Near the zone-boundary point k = (0, 0.5, 1) they have no splitting that is linear in k, or one with a coefficient under 0.05 eV Å. The fit gives about 0.018, which is too small to be resolved here."]}, "run_times": {"this_property": ["r²SCAN+SOC single point with band energies (10 atoms, 50 k-points, with a search for the band edges over many further k-points): 18 s on 16 vCPUs (AMD EPYC)."]}}